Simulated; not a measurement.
{"formula": "Er2Co(SO4)2(TeO3)2", "space_group": "P-1", "property": "infrared spectrum", "method": {"name": "r²SCAN+U (U = 2.3 eV on Co), from the harmonic vibrations at Γ and the Born charges, with those charges from Berry phases, and with the electronic permittivity in HSE06", "program": "our DFT code", "known_error": "In our tests of r²SCAN on 200 measured infrared and Raman lines of 41 crystals, half of the frequencies were within 1.6% and nine in ten within 7%, soft ones worst, but no intensity was compared with a measurement; none of those tests used our PAW files with 4f in the core or was on a magnet."}, "notes": ["In our tests HSE06's electronic permittivity was 5% below the measured one in MnO, and 7 to 25% below PBEsol+U's in four oxides.", "By symmetry, the optical modes are 30Ag, seen in Raman spectra alone; and 30Au, seen in infrared spectra alone.", "Only a few kinds of bond are examined in naming a mode's motion, so it may also stretch others.", "The lines are at their harmonic, transverse frequencies. Stability away from Γ wasn't calculated. Intensities are areas, averaged over directions and for a mole of the formula as it's written. A relative one has the largest as 100, and is null where symmetry forbids the line. Only the main shares of the kinetic energy are given.", "The values leave out spin–orbit coupling.", "The remaining notes are on the crystal's structure and ground state.", "Er is calculated as trivalent, with its 4f electrons held in the core, so their moment and levels are left out. Its PAW file is pslibrary's, regenerated with an added f projector that was set by agreement with VASP.", "VASP's runs for spin–orbit coupling didn't start from the ground state's filling of the orbitals, and with a U they may have ended in others.", "In our tests on oxides, the gap in r²SCAN with a U missed measured ones by 0.5 eV on average, and was about as often too wide as too narrow.", "The ground state's values with spin–orbit coupling are our DFT code's without it, plus the changes that VASP finds in r²SCAN+U, since our DFT code can't add it with our PAW files that hold 4f electrons in the core.", "r²SCAN+U can choose the wrong magnetic order, or give one to a crystal that really has none."], "caution": "Some of these results are doubtful; see the notes after them.", "structure": {"cell": {"a": 5.228, "b": 7.756, "c": 8.041, "alpha": 64.59, "beta": 72.86, "gamma": 85.71}, "sites": [["Er", "2i", 0.0779, 0.2517, 0.5186], ["Co", "1a", 0, 0, 0], ["Te", "2i", 0.4856, 0.7243, 0.1637], ["S", "2i", 0.2369, 0.7555, 0.7469], ["O", "2i", 0.0978, 0.5939, 0.7522], ["O", "2i", 0.1331, 0.7735, 0.9295], ["O", "2i", 0.179, 0.9269, 0.5849], ["O", "2i", 0.2474, 0.5585, 0.3983], ["O", "2i", 0.2516, 0.9215, 0.1723], ["O", "2i", 0.2746, 0.1957, 0.7458], ["O", "2i", 0.4728, 0.2692, 0.2893]], "relaxed_in": "r²SCAN+U (U = 2.3 eV on Co)", "starting_structure": "a calculated one from the Materials Project"}, "values": {"infrared_active_lines": 30, "strongest_line_cm-1": 1160, "its_intensity_km_per_mol": 2262, "total_intensity_km_per_mol": 14057, "highest_polar_longitudinal_frequency_cm-1": 1227, "lines": [{"frequency_cm-1": 66, "symmetry": "Ag", "relative_intensity": null, "raman_active": true, "kinetic_energy": "O 48%, Er 36%"}, {"frequency_cm-1": 86, "symmetry": "Ag", "relative_intensity": null, "raman_active": true, "kinetic_energy": "Te 43%, Er 39%, O 16%"}, {"frequency_cm-1": 97, "symmetry": "Au", "relative_intensity": 0, "raman_active": false, "kinetic_energy": "O 56%, Te 17%"}, {"frequency_cm-1": 100, "symmetry": "Ag", "relative_intensity": null, "raman_active": true, "kinetic_energy": "Te 63%, Er 20%, O 17%"}, {"frequency_cm-1": 104, "symmetry": "Au", "relative_intensity": 1, "raman_active": false, "kinetic_energy": "Te 41%, Er 36%, O 16%"}, {"frequency_cm-1": 118, "symmetry": "Ag", "relative_intensity": null, "raman_active": true, "kinetic_energy": "O 58%, Er 33%"}, {"frequency_cm-1": 124, "symmetry": "Au", "relative_intensity": 4, "raman_active": false, "kinetic_energy": "O 49%, Er 17%"}, {"frequency_cm-1": 132, "symmetry": "Ag", "relative_intensity": null, "raman_active": true, "kinetic_energy": "Er 62%, Te 20%"}, {"frequency_cm-1": 139, "symmetry": "Au", "relative_intensity": 5, "raman_active": false, "kinetic_energy": "Er 37%, O 33%, Co 20%"}, {"frequency_cm-1": 145, "symmetry": "Ag", "relative_intensity": null, "raman_active": true, "kinetic_energy": "O 59%, Te 20%, S 15%"}, {"frequency_cm-1": 158, "symmetry": "Ag", "relative_intensity": null, "raman_active": true, "kinetic_energy": "O 74%, S 16%"}, {"frequency_cm-1": 160, "symmetry": "Au", "relative_intensity": 11, "raman_active": false, "kinetic_energy": "O 57%, Er 17%"}, {"frequency_cm-1": 165, "symmetry": "Au", "relative_intensity": 7, "raman_active": false, "kinetic_energy": "O 36%, Te 32%"}, {"frequency_cm-1": 165, "symmetry": "Ag", "relative_intensity": null, "raman_active": true, "kinetic_energy": "Er 38%, O 33%, Te 21%"}, {"frequency_cm-1": 170, "symmetry": "Ag", "relative_intensity": null, "raman_active": true, "kinetic_energy": "Te 37%, O 36%, Er 23%"}, {"frequency_cm-1": 177, "symmetry": "Au", "relative_intensity": 6, "raman_active": false, "kinetic_energy": "O 61%, Co 21%"}, {"frequency_cm-1": 185, "symmetry": "Ag", "relative_intensity": null, "raman_active": true, "kinetic_energy": "O 53%, Er 26%, Te 15%"}, {"frequency_cm-1": 188, "symmetry": "Au", "relative_intensity": 9, "raman_active": false, "kinetic_energy": "O 45%, Er 23%"}, {"frequency_cm-1": 195, "symmetry": "Au", "relative_intensity": 4, "raman_active": false, "kinetic_energy": "O 69%, Co 17%"}, {"frequency_cm-1": 200, "symmetry": "Ag", "relative_intensity": null, "raman_active": true, "kinetic_energy": "O 69%, S 25%", "motion": "shifts SO₄ groups"}, {"frequency_cm-1": 204, "symmetry": "Au", "relative_intensity": 8, "raman_active": false, "kinetic_energy": "O 53%, Co 25%"}, {"frequency_cm-1": 217, "symmetry": "Au", "relative_intensity": 8, "raman_active": false, "kinetic_energy": "O 48%, Co 27%"}, {"frequency_cm-1": 229, "symmetry": "Ag", "relative_intensity": null, "raman_active": true, "kinetic_energy": "O 89%", "motion": "turns SO₄ groups"}, {"frequency_cm-1": 233, "symmetry": "Ag", "relative_intensity": null, "raman_active": true, "kinetic_energy": "O 97%"}, {"frequency_cm-1": 247, "symmetry": "Au", "relative_intensity": 19, "raman_active": false, "kinetic_energy": "O 61%, Co 30%"}, {"frequency_cm-1": 252, "symmetry": "Au", "relative_intensity": 3, "raman_active": false, "kinetic_energy": "O 82%"}, {"frequency_cm-1": 272, "symmetry": "Ag", "relative_intensity": null, "raman_active": true, "kinetic_energy": "O 82%"}, {"frequency_cm-1": 273, "symmetry": "Au", "relative_intensity": 14, "raman_active": false, "kinetic_energy": "O 57%, Co 40%"}, {"frequency_cm-1": 301, "symmetry": "Au", "relative_intensity": 18, "raman_active": false, "kinetic_energy": "O 71%, Co 19%"}, {"frequency_cm-1": 315, "symmetry": "Ag", "relative_intensity": null, "raman_active": true, "kinetic_energy": "O 95%"}, {"frequency_cm-1": 372, "symmetry": "Ag", "relative_intensity": null, "raman_active": true, "kinetic_energy": "O 93%"}, {"frequency_cm-1": 376, "symmetry": "Au", "relative_intensity": 8, "raman_active": false, "kinetic_energy": "O 92%"}, {"frequency_cm-1": 415, "symmetry": "Au", "relative_intensity": 5, "raman_active": false, "kinetic_energy": "O 93%"}, {"frequency_cm-1": 422, "symmetry": "Ag", "relative_intensity": null, "raman_active": true, "kinetic_energy": "O 96%"}, {"frequency_cm-1": 429, "symmetry": "Au", "relative_intensity": 10, "raman_active": false, "kinetic_energy": "O 92%"}, {"frequency_cm-1": 437, "symmetry": "Ag", "relative_intensity": null, "raman_active": true, "kinetic_energy": "O 98%", "motion": "bends SO₄ groups"}, {"frequency_cm-1": 461, "symmetry": "Ag", "relative_intensity": null, "raman_active": true, "kinetic_energy": "O 94%"}, {"frequency_cm-1": 480, "symmetry": "Au", "relative_intensity": 32, "raman_active": false, "kinetic_energy": "O 85%"}, {"frequency_cm-1": 486, "symmetry": "Au", "relative_intensity": 2, "raman_active": false, "kinetic_energy": "O 99%", "motion": "bends SO₄ groups"}, {"frequency_cm-1": 487, "symmetry": "Ag", "relative_intensity": null, "raman_active": true, "kinetic_energy": "O 99%", "motion": "bends SO₄ groups"}, {"frequency_cm-1": 586, "symmetry": "Au", "relative_intensity": 9, "raman_active": false, "kinetic_energy": "O 76%, S 23%", "motion": "bends SO₄ groups"}, {"frequency_cm-1": 593, "symmetry": "Ag", "relative_intensity": null, "raman_active": true, "kinetic_energy": "O 76%, S 24%", "motion": "bends SO₄ groups"}, {"frequency_cm-1": 598, "symmetry": "Au", "relative_intensity": 12, "raman_active": false, "kinetic_energy": "O 77%, S 22%", "motion": "bends SO₄ groups"}, {"frequency_cm-1": 601, "symmetry": "Ag", "relative_intensity": null, "raman_active": true, "kinetic_energy": "O 79%, S 21%", "motion": "bends SO₄ groups"}, {"frequency_cm-1": 637, "symmetry": "Au", "relative_intensity": 68, "raman_active": false, "kinetic_energy": "O 90%", "motion": "stretches Te–O"}, {"frequency_cm-1": 650, "symmetry": "Ag", "relative_intensity": null, "raman_active": true, "kinetic_energy": "O 89%", "motion": "stretches Te–O"}, {"frequency_cm-1": 662, "symmetry": "Au", "relative_intensity": 15, "raman_active": false, "kinetic_energy": "O 76%, S 23%", "motion": "bends SO₄ groups"}, {"frequency_cm-1": 663, "symmetry": "Ag", "relative_intensity": null, "raman_active": true, "kinetic_energy": "O 78%, S 21%", "motion": "bends SO₄ groups"}, {"frequency_cm-1": 706, "symmetry": "Au", "relative_intensity": 53, "raman_active": false, "kinetic_energy": "O 91%", "motion": "stretches Te–O"}, {"frequency_cm-1": 718, "symmetry": "Ag", "relative_intensity": null, "raman_active": true, "kinetic_energy": "O 92%", "motion": "stretches Te–O"}, {"frequency_cm-1": 768, "symmetry": "Au", "relative_intensity": 23, "raman_active": false, "kinetic_energy": "O 94%", "motion": "stretches Te–O"}, {"frequency_cm-1": 785, "symmetry": "Ag", "relative_intensity": null, "raman_active": true, "kinetic_energy": "O 94%", "motion": "stretches Te–O"}, {"frequency_cm-1": 1001, "symmetry": "Au", "relative_intensity": 13, "raman_active": false, "kinetic_energy": "O 95%", "motion": "stretches S–O"}, {"frequency_cm-1": 1013, "symmetry": "Ag", "relative_intensity": null, "raman_active": true, "kinetic_energy": "O 99%", "motion": "stretches S–O symmetrically"}, {"frequency_cm-1": 1066, "symmetry": "Au", "relative_intensity": 56, "raman_active": false, "kinetic_energy": "O 63%, S 37%", "motion": "stretches S–O antisymmetrically"}, {"frequency_cm-1": 1101, "symmetry": "Ag", "relative_intensity": null, "raman_active": true, "kinetic_energy": "O 59%, S 41%", "motion": "stretches S–O antisymmetrically"}, {"frequency_cm-1": 1133, "symmetry": "Au", "relative_intensity": 97, "raman_active": false, "kinetic_energy": "O 57%, S 43%", "motion": "stretches S–O antisymmetrically"}, {"frequency_cm-1": 1137, "symmetry": "Ag", "relative_intensity": null, "raman_active": true, "kinetic_energy": "O 57%, S 43%", "motion": "stretches S–O antisymmetrically"}, {"frequency_cm-1": 1146, "symmetry": "Ag", "relative_intensity": null, "raman_active": true, "kinetic_energy": "O 56%, S 44%", "motion": "stretches S–O antisymmetrically"}, {"frequency_cm-1": 1160, "symmetry": "Au", "relative_intensity": 100, "raman_active": false, "kinetic_energy": "O 55%, S 45%", "motion": "stretches S–O antisymmetrically"}]}, "ground_state": {"method": "r²SCAN+U", "program": "our DFT code", "energy_above_hull_meV_per_atom": 0, "magnetic_order_without_4f_moments": "ferromagnetic", "kind_of_order_is_decided_in_this_method": false}, "notes_on_the_results": {"notes": ["The second strongest line, at 1133 cm⁻¹, is 97% as strong as the strongest, so a small error could make them change places.", "The Born charges, as means over directions and each element's atoms, are 4.09 for Er, 2.24 for Co, 3.41 for Te, 3.84 for S and −1.78 for O. A line's dipole needn't follow from the mean Born charges, since their principal values run from 2.37 to 4.09 for Te and from −3.37 to −0.90 for O.", "The remaining notes are on the crystal's structure and ground state.", "The magnetic order is undecided, since the lowest states are too close to rank with confidence."]}, "run_times": {"this_property": ["Our DFT code, r²SCAN+U finite-difference Γ-point phonons with their ground state (21 atoms, 45 k-points, spin-polarised): 64 min on 16 vCPUs (Intel Xeon).", "Our DFT code, r²SCAN+U single point with Berry-phase polarisation, 64 runs (21 atoms, 45 k-points, spin-polarised): 8 to 55 s each on 16 vCPUs, summing to 32 min.", "Our DFT code, HSE06 single point (21 atoms, 12 k-points, spin-polarised): 4.6 min on 16 vCPUs (Intel Xeon).", "Our DFT code, HSE06 DFPT permittivity and Born charges with their ground state (21 atoms, 12 k-points, spin-polarised): 24 min on 16 vCPUs (Intel Xeon).", "Together these used 33 vCPU-hours."]}}